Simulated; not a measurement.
{"formula": "Ni3TeO8", "space_group": "P2", "property": "band gap", "method": {"name": "HSE06, without phonons or spin–orbit coupling", "program": "dft", "known_error": "In our tests on 44 magnetic insulators of 3d metals, HSE06 missed the measured gap, mostly an edge of absorption, by 0.7 eV on average, and was usually too wide."}, "notes": ["Those differ slightly, which adds to the error of any difference between the runs, and can by itself fail a check.", "The least direct gap is taken within one spin.", "HSE06's band edges were sought on its k-mesh, at points where the ground state's bands lie at or near their edges, and where its own levels pointed to a narrower gap. So a place that symmetry doesn't fix is usually taken from those bands, and is only rough.", "HSE06 can hold up moments and open a false gap in a compound that is really a metal, as many with one d electron or a mixed valence are.", "HSE06 with spin–orbit coupling isn't set up here for magnets.", "Spin–orbit coupling, which is left out, may change this gap.", "Coordinates of k are in the reciprocal axes of the conventional cell.", "The remaining notes are on the crystal's structure and ground state.", "r²SCAN+U can choose the wrong magnetic order, or give one to a crystal that really has none."], "caution": "The crystal's structure or ground state is in some doubt; see the notes after the results.", "structure": {"cell": {"a": 4.387, "b": 5.507, "c": 4.896, "beta": 88.59}, "sites": [["Ni", "1a", 0, 0, 0], ["Ni", "1b", 0, 0.6995, 0.5], ["Ni", "1c", 0.5, 0.4983, 0], ["Te", "1d", 0.5, 0.2052, 0.5], ["O", "2e", 0.2298, 0.7283, 0.1633], ["O", "2e", 0.2457, 0.9633, 0.6662], ["O", "2e", 0.2658, 0.2458, 0.1754], ["O", "2e", 0.2698, 0.4631, 0.6821]], "relaxed_in": "r²SCAN+U (U = 2.4 eV on Ni)", "starting_structure": "a calculated one from the Alexandria database"}, "values": {"band_gap_eV": 0.41, "gap_type": "indirect", "valence_top_at": "near k = (0.17, 0.3, −0.48)", "conduction_bottom_at": "near k = (0.02, 0.42, −0.19)", "least_direct_gap_eV": 0.77, "least_direct_gap_at": "near k = (0, 0.45, 0.22)", "band_gap_with_spin_orbit_eV": null, "sizes_of_the_largest_moments_within_atomic_spheres_μB": {"Ni": 1.38, "O": 0.78}}, "ground_state": {"method": "r²SCAN+U", "program": "dft", "energy_above_hull_meV_per_atom": 165, "band_gap_eV": 0.0, "band_gap_with_spin_orbit_eV": 0.0, "magnetic_order": "ferromagnetic"}, "notes_on_the_results": {"notes": ["Both edges belong to the majority spin.", "The remaining notes are on the crystal's structure and ground state.", "The gap depends on the magnetic order: on the k-points of the final runs in r²SCAN+U, an order with opposed spins at +5.9 meV per Ni has a gap of about 0.3 eV, where the given order has none.", "A distortion to a lower symmetry strains the crystal by up to 1.5% and shifts atoms by up to 0.07 Å, which is averaged out in the structure that is given.", "The crystal comes out as a metal with its U, which suits insulators: a U favours moments, and an order of charges or orbitals that would open a gap can be missed."]}, "run_times": {"this_property": ["HSE06 single point with band energies, 3 runs (12 atoms, 144 k-points, spin-polarised): from 2.1 min (bands at 14 k-points) to 2.4 min (bands at 13 k-points) on 16 vCPUs (AMD EPYC), summing to 6.6 min.", "PBEsol+U single point, 6 runs (12 atoms, 24 k-points, spin-polarised): 10 to 13 s each on 4 vCPUs (AMD EPYC), summing to 72 s.", "PBEsol+U search for the lowest filling of the orbitals (12 atoms, 24 k-points, spin-polarised, light settings): 46 s on 4 vCPUs (AMD EPYC).", "HSE06 single point with band energies (12 atoms, 144 k-points, bands at 13 k-points, spin-polarised): 15 min on 16 vCPUs (AMD EPYC).", "Together these used 5.9 vCPU-hours."]}}